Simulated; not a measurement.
{"formula": "PbScO2F", "space_group": "P4mm", "property": "electric field gradients and quadrupole couplings", "method": {"name": "r²SCAN", "program": "dft", "known_error": "In our tests on 74 crystals, 83 quadrupole couplings of various elements lay typically 10% from the measured ones, and within 25% four times in five, though small ones can be far off."}, "notes": ["The gradients are for atoms at rest. Vzz is the tensor's principal value of largest size. A coupling is the size of eQVzz/h, for the isotope's tabulated quadrupole moment Q (Stone, IAEA, INDC(NDS)-0833, 2021).", "Spin–orbit coupling is left out, which can move the gradients at and beside Pb. In our tests it moved some heavy elements' by next to nothing, and Bi's in Bi₂Se₃ by over half.", "We haven't compared a gradient at Pb with measurement, so the known error doesn't cover it.", "The remaining notes are on the crystal's structure and ground state.", "The gap in r²SCAN is typically 20 to 30% too narrow, by our tests.", "With spin–orbit coupling a gap in r²SCAN is usually too narrow, so it needn't be nearer the real one than the gap without."], "caution": "Some of these results are doubtful; see the notes after them.", "values": {"sites": {"Pb": {"Vzz_1e21_V_per_m2": -12.4, "asymmetry": 0.0}, "Sc": {"Vzz_1e21_V_per_m2": 5.88, "asymmetry": 0.0, "Vzz_axis": "along c (towards a neighbouring F)", "isotope": "45Sc", "quadrupole_coupling_size_MHz": 31.3, "highest_NQR_line_MHz": 6.7}, "O": {"Vzz_1e21_V_per_m2": 2.58, "asymmetry": 0.85, "isotope": "17O", "quadrupole_coupling_size_MHz": 1.6, "highest_NQR_line_MHz": 0.433}, "F": {"Vzz_1e21_V_per_m2": 4.14, "asymmetry": 0.0}}}, "structure": {"cell": {"a": 4.093, "c": 4.358}, "sites": [["Pb", "1a", 0, 0, 0], ["Sc", "1b", 0.5, 0.5, 0.3793], ["O", "2c", 0.5, 0, 0.2984], ["F", "1b", 0.5, 0.5, 0.8444]], "relaxed_in": "r²SCAN", "starting_structure": "a calculated one from the Open Quantum Materials Database"}, "ground_state": {"method": "r²SCAN", "program": "dft", "energy_above_hull_meV_per_atom": 29, "magnetic_order": "none"}, "notes_on_the_results": {"notes": ["Where the asymmetry is near 1, Vzz's sign and axis say little."]}, "run_times": {"this_property": ["r²SCAN single point with electric field gradients (5 atoms, 500 k-points): 10 s on 4 vCPUs (Intel Xeon)."]}}